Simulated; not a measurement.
{"formula": "Ba2Mo2F11", "space_group": "P3_2", "property": "orbital make-up of the electronic states", "method": {"name": "r²SCAN+U (U = 2.7 eV on Mo), with Löwdin's projections of the states", "program": "our DFT code", "known_error": "In our tests on eleven compounds of Cr to Ni, VASP's U, which acts on other orbitals than our DFT code's, gave the d states 1 to 9 points more of the valence edge, in one made the lowest empty state another band's, and moved the d states' centre up by up to 0.4 eV and the anion's p down by up to 0.6 in the five where those were compared, while another choice of orbitals often changes a share by 10 to 60% of itself."}, "notes": ["Our DFT code projects the states on free atoms' orbitals, made orthogonal by Löwdin's method, and our own script averages over energy, so counts and shares are approximate.", "A shell's centre is the mean energy of the middle 80% of its filled states, over all its element's atoms, and its marks are the means around their 10% and 90% points. Its count includes its share of the bonds, so a formally empty shell has one too.", "What a shell has below the lowest energy that is counted, as in the 2s bands of N, O and F, is left out, so its count can be short.", "Energies are from the valence-band top, and states are counted down to −12 eV, or −17 for Ba 5p. A shell may have gaps between its marks, so its centre is a mean and needn't be a level. Weight in a distant band can pull a mark far out, and the centre too.", "The U lowers the filled states of the shell that it acts on and raises the empty ones, so these figures depend on its size.", "The shares of the highest filled and the lowest empty state are means over any states that are degenerate with them. Those within 0.3 eV can differ, since a flatter band nearby can outweigh that state.", "The rest of the states lies in shells that aren't named, such as most elements' outer s, or in no orbital, as between the atoms. Most metals' empty p shells aren't projected on, so their neighbours' counts and shares take in part of that weight.", "The empty d shell of Ba is projected on for the shares, and not for the counts.", "The d shell of Ba is wide enough to take in part of the neighbours' states, so its weight in the filled states can be too high.", "These states are calculated without spin–orbit coupling, which would split Ba 5p.", "The remaining notes are on the crystal's structure and ground state.", "The gap in r²SCAN+U may be too narrow, but a U on Mo or W can also open a gap in a crystal that is really a metal.", "r²SCAN+U can choose the wrong magnetic order, or give one to a crystal that really has none."], "caution": "The crystal's structure or ground state is in some doubt; see the notes after the results.", "values": {"filled_shells": {"Ba 5p": {"electrons_per_atom": 5.9, "centre_eV": -11.1, "lower_mark_eV": -11.4, "upper_mark_eV": -9.8}, "Mo 4d": {"electrons_per_atom": 3.6, "centre_eV": -3.39, "lower_mark_eV": -6.9, "upper_mark_eV": -0.1}, "F 2p": {"electrons_per_atom": 5.7, "centre_eV": -4.33, "lower_mark_eV": -6.3, "upper_mark_eV": -2.4}}, "shares_within_0.3_eV_of_the_valence_band_top_percent": {"Mo 4d": 67, "F 2p": 30, "Ba 5d": 1, "the rest": 2}, "shares_within_0.3_eV_of_the_conduction_band_bottom_percent": {"Mo 4d": 74, "F 2p": 22, "Ba 5d": 1, "the rest": 4}, "shares_of_the_highest_filled_state_percent": {"Mo 4d": 65, "F 2p": 31, "Ba 5d": 1, "the rest": 3}, "shares_of_the_lowest_empty_state_percent": {"Mo 4d": 74, "F 2p": 21, "Ba 5d": 1, "the rest": 4}, "other_spins_edge_below_the_valence_band_top_eV": 1.82, "other_spins_edge_above_the_conduction_band_bottom_eV": 1.1, "top_and_bottom_have_opposite_spins": false}, "structure": {"cell": {"a": 7.46, "c": 15.318}, "sites": [["Ba", "3a", 0.208, 0.2305, 0], ["Ba", "3a", 0.1409, 0.6434, 0.8142], ["Mo", "3a", 0.0514, 0.2731, 0.2346], ["Mo", "3a", 0.4895, 0.3065, 0.7493], ["F", "3a", 0.0206, 0.3403, 0.9045], ["F", "3a", -0.0169, 0.3877, 0.4118], ["F", "3a", 0.0934, 0.7462, 0.0698], ["F", "3a", 0.0764, 0.115, 0.5369], ["F", "3a", 0.2188, 0.5812, 0.269], ["F", "3a", 0.0385, 0.6979, 0.4989], ["F", "3a", 0.1447, 0.1904, 0.3441], ["F", "3a", 0.4734, 0.2818, 0.8743], ["F", "3a", 0.3781, 0.0222, 0.4425], ["F", "3a", 0.4374, 0.2572, 0.6174], ["F", "3a", 0.5932, 0.2301, 0.0609]], "relaxed_in": "r²SCAN+U (U = 2.7 eV on Mo)", "starting_structure": "a calculated one from the Materials Project"}, "ground_state": {"method": "r²SCAN+U", "program": "our DFT code", "energy_above_hull_meV_per_atom": 105, "magnetic_order": "ferromagnetic", "kind_of_order_is_decided_in_this_method": false}, "notes_on_the_results": {"notes": ["The highest energy at which Ba 5p holds most of the states is −10.66 eV, and the next band begins 3.55 eV above that.", "The remaining notes are on the crystal's structure and ground state.", "The crystal's relaxation moved far from the starting structure.", "Another structure of this formula, one from the Materials Project in space group P3_2 too but with its atoms arranged differently, lies 29 meV per atom below the crystal.", "The magnetic order is undecided, since the lowest states are too close to rank with confidence.", "The electrons with a U may settle in several states, and this is the lowest that a search found in this cell."]}, "run_times": {"this_property": ["Our DFT code, r²SCAN+U single point with density of states, 2 runs (45 atoms, 48 k-points, 324-point k-mesh for the density of states, spin-polarised): 8.2 to 12 min each on 16 vCPUs.", "Of these, the runs added for the analysis of the shells (methods run: r²SCAN+U) used 2.2 vCPU-hours.", "Of these, the runs added for the analysis of the band edges (methods run: r²SCAN+U) used 3.3 vCPU-hours.", "A calculation may also rest on runs that weren't added for it."]}}